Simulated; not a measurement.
{"formula": "Fe3Co5", "space_group": "Cmmm", "property": "optical response and colour of a metal", "method": {"name": "r²SCAN", "program": "dft", "known_error": "In our tests on 21 metals, its reflectance near 633 nm missed the measured one by 4 percentage points in the median, but by 19 to 28 in copper, TiN and AuAl₂, and in an earlier test by 38 in VN."}, "notes": ["The spectrum is that of independent particles, without local fields or spin–orbit coupling. The free electrons' damping isn't calculated, but taken as 0.1 eV. The transitions between bands are smeared by 0.1 eV, and their lifetimes, which would smooth peaks and dips, are left out.", "A reflectance is a flat surface's at normal incidence, and the colour is that of its mirror reflection in daylight. They and ε are means over polarisations. The film is free-standing and has that mean ε, and the sunlight is AM1.5G. The sphere is far smaller than the wavelength, and a value for a range is a mean over photon energy. The dip is the lowest clear local minimum from 390 to 750 nm, and its place is only rough.", "These are the figures of the magnetic order that is given, and can change much with that order. The plasma energy and colour can be far off if the moments are false.", "The lowest plasmon is taken as the first energy at which ε₁ rises through zero with an ε₂ under 2, or under 5 if that zero is sharp. The strongest peak of energy loss can lie far higher. Over 8 eV ε₁ often grazes zero, so the plasmon can be many eV wide, and another zero could have counted. Its energy hasn't been tested against measurement.", "The remaining notes are on the crystal's structure and ground state.", "r²SCAN puts the magnetic metals Cr, Fe and Co too low in energy beside many of their compounds, so one that has been made can seem unstable, most of all where that element is among its competing phases.", "r²SCAN can give a metal moments that are too large, or that the real one lacks, and can choose the wrong order."], "values": {"unscreened_plasma_energy_of_free_electrons_eV": 7.39, "least_unscreened_plasma_energy_over_polarisations_eV": 7.23, "polarisation_of_plasmon_and_onset": "none, as they are those of the mean ε", "lowest_plasmon_eV": 8.81, "interband_onset_eV": null, "reflectance_percent": {"450 nm": 50, "550 nm": 52, "633 nm": 52, "650 nm": 52}, "permittivity_at_633_nm": {"ε1": -0.54, "ε2": 18}, "dip_in_reflectance": {"wavelength_nm": 460, "reflectance_percent": 50}, "interband_ε2": {"0.5 eV": 28, "0.75 eV": 13, "1 eV": 11, "1.25 eV": 10, "1.5 eV": 14, "2 eV": 17, "3 eV": 20, "5 eV": 4.6}, "plasmonic_quality_−ε1/ε2_at_633_nm": 0.03, "colour_CIELAB": {"L*": 77, "a*": 0, "b*": 2, "C*": 2}, "sunlight_absorbed_by_an_opaque_piece_percent": 35, "daylight_through_a_10_nm_film_percent": 25, "width_of_hyperbolic_range_eV": 0.0, "absorption_of_a_small_sphere_in_water_um2_per_um3": {"400 to 700 nm": 14, "700 to 1350 nm": 6.4}, "mean_interband_ε2_from_800_to_2500_nm": 14}, "structure": {"cell": {"a": 5.664, "b": 7.989, "c": 3.997}, "sites": [["Fe", "2a", 0, 0, 0], ["Fe", "4j", 0, 0.2508, 0.5], ["Co", "2b", 0.5, 0, 0], ["Co", "4e", 0.25, 0.25, 0], ["Co", "4h", 0.2494, 0, 0.5]], "relaxed_in": "r²SCAN", "starting_structure": "a calculated one from the Alexandria database"}, "ground_state": {"method": "r²SCAN", "program": "dft", "energy_above_hull_meV_per_atom": 15, "magnetic_order": "ferromagnetic"}, "notes_on_the_results": {"notes": ["The free electrons' plasma energy is 7.39 eV (7.5 along a, 7.5 along b and 7.2 along c). The mean ε₁ first rises through zero at 2.43 eV, but with an ε₂ of 17 that is too damped to count as a plasmon. The lowest zero that is sharp, or has little loss, is the plasmon at 8.81 eV.", "Up to 8 eV, the mean ε₂ of the transitions between bands has local peaks of 21 at 3.2 eV and 7.7 at 7.4 eV. It is already over 1 at 0.3 eV, the lowest energy that is looked at, so no onset is given. A clear window, in which it stays under 1 just above the plasmon, is looked for only where the plasmon lies under 5 eV.", "The absorption of a small sphere of it in water has no strong, clear peak between 0.5 and 5 eV, but rises to 105 μm² per μm³ by 5 eV. The sphere's plasmon needs ε₁ near −3.5 and a small ε₂.", "From 2.13 eV to 2.47 eV, ε₁ is negative for one polarisation and positive for another, and that is the widest of several such stretches. But to count as hyperbolic it has to be larger in size than ε₂ in both, and no such range is 0.05 eV wide. Within that stretch it comes nearest at 2.28 eV, where ε is 0.69 + 18i along a, −1.6 + 18i along b and −0.87 + 17i along c."]}, "run_times": {"this_property": ["r²SCAN single point with independent-particle optics (8 atoms, 1,000 k-points, 71 empty bands, spin-polarised): 32 min on 16 vCPUs (AMD EPYC)."]}}